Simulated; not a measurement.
{"formula": "RbC4O3SF9", "space_group": "P2_1/c", "property": "electric field gradients and quadrupole couplings", "method": {"name": "r²SCAN+rVV10", "program": "dft", "known_error": "In our tests on 74 crystals, 83 quadrupole couplings of various elements lay typically 10% from the measured ones, and within 25% four times in five, though small ones can be far off."}, "notes": ["The gradients are for atoms at rest. Vzz is the tensor's principal value of largest size. A coupling is the size of eQVzz/h, for the isotope's tabulated quadrupole moment Q (Stone, IAEA, INDC(NDS)-0833, 2021). A site's number counts its element's sites in the structure's order.", "The remaining notes are on the crystal's structure and ground state.", "The gap of a halide in r²SCAN+rVV10 is typically 25 to 35% too narrow, by our tests."], "caution": "Some of these results are doubtful; see the notes after them.", "structure": {"cell": {"a": 4.917, "b": 5.778, "c": 32.759, "beta": 94.52}, "sites": [["Rb", "4e", 0.0822, 0.4619, 0.2122], ["C", "4e", 0.302, 0.2111, 0.5398], ["C", "4e", 0.296, 0.0752, 0.0685], ["C", "4e", 0.3901, 0.1287, 0.114], ["C", "4e", 0.4687, 0.5894, 0.6399], ["O", "4e", 0.1848, 0.5388, 0.7042], ["O", "4e", 0.3852, 0.248, 0.7878], ["O", "4e", 0.3871, 0.6746, 0.2965], ["S", "4e", 0.4714, 0.5435, 0.6961], ["F", "4e", 0.0387, 0.5043, 0.5666], ["F", "4e", 0.178, 0.0315, 0.5559], ["F", "4e", 0.1714, 0.2365, 0.0039], ["F", "4e", 0.1823, 0.2388, 0.1306], ["F", "4e", 0.2887, 0.7614, 0.6298], ["F", "4e", 0.282, 0.1601, 0.8688], ["F", "4e", 0.3938, 0.7278, 0.8847], ["F", "4e", 0.4417, 0.6534, 0.9662], ["F", "4e", 0.4591, 0.5877, 0.5541]], "relaxed_in": "r²SCAN+rVV10", "starting_structure": "a measured one from the Crystallography Open Database"}, "values": {"sites": {"Rb": {"Vzz_1e21_V_per_m2": 5.21, "asymmetry": 0.29, "Vzz_axis": "along c", "isotope": "87Rb", "quadrupole_coupling_size_MHz": 16.8, "highest_NQR_line_MHz": 8.51}, "C1": {"Vzz_1e21_V_per_m2": -3.41, "asymmetry": 0.02}, "C2": {"Vzz_1e21_V_per_m2": -3.87, "asymmetry": 0.85}, "C3": {"Vzz_1e21_V_per_m2": -3.99, "asymmetry": 0.88}, "C4": {"Vzz_1e21_V_per_m2": -3.95, "asymmetry": 0.88}, "O1": {"Vzz_1e21_V_per_m2": 11.8, "asymmetry": 0.27, "isotope": "17O", "quadrupole_coupling_size_MHz": 7.3, "highest_NQR_line_MHz": 2.16}, "O2": {"Vzz_1e21_V_per_m2": 11.7, "asymmetry": 0.34, "isotope": "17O", "quadrupole_coupling_size_MHz": 7.21, "highest_NQR_line_MHz": 2.12}, "O3": {"Vzz_1e21_V_per_m2": 11.8, "asymmetry": 0.25, "isotope": "17O", "quadrupole_coupling_size_MHz": 7.28, "highest_NQR_line_MHz": 2.16}, "S": {"Vzz_1e21_V_per_m2": 2.11, "asymmetry": 0.07, "isotope": "33S", "quadrupole_coupling_size_MHz": 3.53, "highest_NQR_line_MHz": 1.77}, "F1": {"Vzz_1e21_V_per_m2": 28.7, "asymmetry": 0.09}, "F2": {"Vzz_1e21_V_per_m2": 27.6, "asymmetry": 0.01}, "F3": {"Vzz_1e21_V_per_m2": 27.6, "asymmetry": 0.02}, "F4": {"Vzz_1e21_V_per_m2": 28.4, "asymmetry": 0.07}, "F5": {"Vzz_1e21_V_per_m2": 28.0, "asymmetry": 0.03}, "F6": {"Vzz_1e21_V_per_m2": 28.4, "asymmetry": 0.07}, "F7": {"Vzz_1e21_V_per_m2": 28.7, "asymmetry": 0.09}, "F8": {"Vzz_1e21_V_per_m2": 27.8, "asymmetry": 0.02}, "F9": {"Vzz_1e21_V_per_m2": 28.5, "asymmetry": 0.06}}}, "ground_state": {"method": "r²SCAN+rVV10", "program": "dft", "energy_above_hull_meV_per_atom": 146, "magnetic_order": "none"}, "notes_on_the_results": {"notes": ["Where the asymmetry is near 1, Vzz's sign and axis say little.", "The remaining notes are on the crystal's structure and ground state.", "Its volume ends 5% smaller than in the measured structure from which it began. The calculation leaves out thermal and zero-point expansion."]}, "run_times": {"this_property": ["r²SCAN+rVV10 single point with electric field gradients (72 atoms, 48 k-points): 39 s on 16 vCPUs (AMD EPYC)."]}}